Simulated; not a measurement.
{"formula": "HgWO4", "space_group": "C2/c", "property": "band gap under pressure", "method": {"name": "r²SCAN, from cells of slightly less and more volume with the shape and atoms relaxed, at 0 K", "program": "dft", "known_error": "In our tests of r²SCAN on nine mostly stiff crystals without moments, the gap's dE/d ln V was on average 1.0 eV from the measured one and its dE/dP 7 meV per GPa, though a soft crystal's error per GPa can be many times that."}, "notes": ["The slopes leave out spin–orbit coupling, which can change them.", "The remaining notes are on the crystal's structure and ground state.", "The gap in r²SCAN is typically 20 to 30% too narrow, by our tests."], "structure": {"cell": {"a": 11.376, "b": 6.074, "c": 5.146, "beta": 112.59}, "sites": [["Hg", "4c", 0.25, 0.25, 0], ["W", "4e", 0, 0.1879, 0.25], ["O", "8f", 0.0962, 0.0918, 0.0301], ["O", "8f", 0.1152, 0.3649, 0.4734]], "relaxed_in": "r²SCAN", "starting_structure": "a measured one from the Crystallography Open Database"}, "values": {"gap_slope_with_pressure_meV_per_GPa": -38.2, "gap_slope_with_log_volume_eV": 2.41, "least_direct_gap_slope_with_log_volume_eV": 1.76, "hydrostatic_bulk_modulus_GPa": 63.1}, "measured": ["Measured: bulk modulus 72.7 GPa (powder, high-pressure X-ray diffraction to 16 GPa)."], "ground_state": {"method": "r²SCAN", "program": "dft", "energy_above_hull_meV_per_atom": 0, "band_gap_eV": 2.72, "band_gap_with_spin_orbit_eV": 2.67, "magnetic_order": "none"}, "notes_on_the_results": {"notes": ["With 2% less and more volume (steps of 0.02 in ln V), and the shape and atoms relaxed, the pressure changes by +1.37 and −1.15 GPa, which is a bulk modulus of 63.1 GPa. Each 1% of volume changes a by −0.10%, b by 0.71% and c by 0.23%, and the angles too.", "The r²SCAN gap changes by −50 meV when squeezed and by +46 meV when stretched, so dE/d ln V is 2.41 eV and dE/dP is −38.2 meV per GPa.", "The least direct gap changes by −37 meV when squeezed and by +33 meV when stretched, so its dE/d ln V is 1.76 eV and its dE/dP is −28.0 meV per GPa."]}, "run_times": {"this_property": ["r²SCAN relaxation in a fixed cell, 7 runs (12 atoms, 216 k-points): from 12 s (3 steps) to 20 s (6 steps) on 16 vCPUs (AMD EPYC), summing to 1.8 min.", "r²SCAN single point with band energies, 3 runs (12 atoms, 60 k-points): from 12 s (bands at 80 k-points) to 19 s (bands at 68 k-points) on 4 vCPUs (AMD EPYC), summing to 49 s.", "Together these used 32 vCPU-minutes."]}}